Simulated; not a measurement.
{"formula": "RhAs2O6", "space_group": "C2/m", "property": "Bader charges", "method": {"name": "r²SCAN, with Bader's analysis of the density", "program": "our DFT code", "known_error": "In our tests on over 100 crystals, our DFT code's and VASP's mean charges of an element differed by 0.01 e in the median, and by about 0.3 e at most, in perchlorates, where our DFT code's match a calculation with all the electrons."}, "notes": ["A Bader charge is not an oxidation state: in a salt it's usually smaller, and in an alloy it also counts how the atoms share the space.", "Our own script averages the atoms' charges, and gives any maximum of the density on a bond between two like atoms of a non-metal or metalloid to those atoms.", "The remaining notes are on the crystal's structure and ground state.", "r²SCAN can choose the wrong magnetic order, or give one to a crystal that really has none."], "caution": "The crystal's structure or ground state is in some doubt; see the notes after the results.", "values": {"mean_charges_e": {"Rh": 1.24, "As": 2.85, "O": -1.16}, "mean_basin_volumes_Å3": {"Rh": 14.2, "As": 5.9, "O": 11.1}}, "structure": {"cell": {"a": 4.928, "b": 8.241, "c": 4.583, "beta": 95.36}, "sites": [["Rh", "2a", 0, 0, 0], ["As", "4h", 0, 0.3344, 0.5], ["O", "4i", 0.3874, 0, 0.7196], ["O", "8j", 0.1678, 0.1838, 0.2774]], "relaxed_in": "r²SCAN", "starting_structure": "a calculated one from the Open Quantum Materials Database"}, "ground_state": {"method": "r²SCAN", "program": "our DFT code", "energy_above_hull_meV_per_atom": 62, "magnetic_order": "antiferromagnetic"}, "notes_on_the_results": {"notes": ["The remaining notes are on the crystal's structure and ground state.", "The crystal's relaxation began in space group P-31m with 9 atoms in the primitive cell, and didn't keep that symmetry.", "Against the structure on which the magnetic orders were first compared, the lowest one's relaxation strains the crystal by up to 6.0% and shifts atoms by up to 0.11 Å.", "Without a U, the gap in r²SCAN of a compound with moments on an open d shell can be several times too narrow.", "The ground state leaves out spin–orbit coupling, which is strong on Rh, and can change or remove the moments, and with them the order and any gap."]}, "run_times": {"this_property": ["Our DFT code, r²SCAN single point with Bader charges (36 atoms, 384 k-points, spin-polarised): 2.8 min on 16 vCPUs (AMD EPYC)."]}}